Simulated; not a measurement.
{"material": "amorphous La₅₃Ti₄₇ oxide", "nominal_atomic_percent": {"La": 19.38, "O": 63.44, "Ti": 17.18}, "how_its_cells_were_made": "The learned potential PET-MAD-S 1.6 cooled 6 melts of about 101 atoms (starting temperature 3600 to 4000 K) at 79 to 250 K/ps, with its pressure corrected to DFT's, to 45% of their starting temperature, and then to 300 K in a few ps. VASP, in r²SCAN+rVV10 without spin, then relaxed each glass's atoms and volume at 0 K. Springs kept the hot anions from pairing. So fast a quench leaves more disorder than a real glass has, and the composition may really crystallise or unmix.", "cell": "Number 4 of 6. One cell's values scatter about the glass's.", "atoms_in_the_cell": {"La": 20, "O": 64, "Ti": 17}, "structure": {"method": "A learned potential's quench, last relaxed in r²SCAN+rVV10 by our DFT code.", "cubic_cell_side_angstrom": 11.368, "positions_angstrom": {"La": [[0.08, 2.31, 10.77], [5.88, 9.51, 3.82], [8.42, 6.42, 2.04], [1.18, 5.15, 8.27], [10.83, 5.45, 4.92], [2.75, 7.31, 5.45], [7.42, 2.28, 4.25], [10.6, 8.35, 7.68], [3.34, 1.18, 2.48], [8.67, 11.14, 9.66], [3.65, 2.59, 10.25], [6.07, 1.63, 7.79], [2.4, 8.1, 10.15], [7.63, 3.82, 10.5], [9.68, 2.81, 7.37], [0.93, 8.21, 2.58], [11.19, 0.09, 4.06], [1.99, 4.78, 1.89], [5.75, 8.8, 7.63], [2.17, 2.26, 6.28]], "O": [[3.7, 5.14, 6.04], [6.03, 4.34, 3.8], [4.36, 0.65, 9.16], [1.99, 0.78, 4.46], [7.51, 7.58, 3.77], [8.04, 7.84, 7.95], [8.21, 1.99, 1.39], [8.1, 1.38, 6.33], [6.66, 4.83, 1.05], [6.12, 8.22, 1.66], [7.18, 10.89, 0.02], [0.06, 6.86, 9.7], [4.29, 11.15, 4.05], [3.65, 9.28, 8.48], [5.48, 3.92, 8.97], [10.5, 4.23, 9.24], [5.14, 2.68, 5.85], [10.84, 0.13, 0.04], [7.3, 9.12, 5.79], [7.94, 2.09, 9.05], [9.23, 6.86, 6.08], [0.96, 9.91, 8.11], [9.7, 1.84, 3.67], [9.46, 8.61, 1.39], [7.33, 11.3, 4.44], [3.05, 3.67, 8.14], [4.2, 8.71, 0.14], [9.8, 3.94, 0.39], [1.59, 9.39, 4.83], [2.02, 1.27, 0.35], [0.36, 3.87, 6.47], [1.42, 6.17, 3.78], [6.56, 8.44, 10.15], [5.7, 2.12, 2.45], [5.28, 10.95, 1.53], [0.76, 6.8, 6.66], [4.28, 9.08, 5.68], [3.59, 8.26, 3.12], [3.82, 3.46, 1.06], [9.31, 4.48, 3.18], [2.3, 10.45, 10.38], [1.17, 4.51, 10.9], [7.79, 5.63, 8.95], [3.18, 0.1, 6.77], [0.62, 8.95, 0.25], [5.92, 2.09, 11.1], [3.22, 3.33, 3.84], [10.42, 1.22, 8.99], [10.2, 7.44, 3.72], [0.02, 1.05, 6.31], [9.74, 10.55, 7.56], [5.9, 6.21, 7.05], [7.0, 10.82, 7.74], [1.61, 1.19, 8.62], [8.24, 4.4, 6.37], [9.44, 8.79, 9.89], [2.49, 6.97, 0.99], [9.01, 6.5, 11.02], [11.1, 6.42, 1.05], [3.47, 6.28, 8.69], [4.36, 5.68, 2.34], [0.26, 2.95, 2.05], [1.31, 10.67, 2.21], [9.65, 9.87, 5.08]], "Ti": [[7.71, 5.96, 7.15], [2.94, 10.96, 8.69], [8.01, 7.47, 9.71], [4.55, 4.02, 4.83], [3.02, 10.56, 5.19], [9.83, 3.02, 2.21], [5.83, 9.5, 0.41], [6.6, 1.09, 1.02], [10.83, 5.36, 10.87], [8.86, 8.16, 4.79], [4.16, 7.42, 1.69], [5.35, 4.08, 1.98], [1.1, 10.9, 0.41], [10.36, 8.07, 0.03], [8.15, 10.81, 6.08], [0.1, 0.16, 7.88], [4.46, 5.02, 7.9]]}}, "density": {"method": "The volume that VASP's r²SCAN+rVV10 gave after the learned potential's quench.", "known_error": "It was 4% from the measured density (root mean square) in 45 oxide glasses and dense films.", "g_per_cm3": 5.22}, "thermal_conductivity": {"method": "Calculated by the harmonic theory of Allen and Feldman, in r²SCAN+rVV10 without spin, by our plane-wave PAW DFT code. That relaxed the cell's atoms again at its volume, to 0.003 eV/Å, and found its force constants by perturbation theory, at 500 eV and Γ. They were interpolated to 4×4×4 wavevectors, with the long-ranged forces of the Born charges. A mode's diffusivity sums its couplings to the others by the heat flux, and we gave that sum's delta function a Gaussian's standard deviation of 1 meV, which is four spacings of the lower half of the modes. The modes have Bose–Einstein statistics, and the structure is frozen at every temperature. Anharmonicity, the long free paths of sound waves, any electrons' heat and a film's interfaces are left out.", "known_error": "It usually reads low, and it failed its check on films. For about 55 bulk oxide glasses at room temperature, it gave a median 0.8 of the measured value, and 0.65 to 1.1 for eight in ten. About a quarter of those were measured as diffusivities, which we multiplied by our own heat capacities. For 19 oxide and nitride films the median was 0.8 too, but that range was 0.5 to 1.6, and it predicted the changes between one laboratory's films no better than assuming none. In–Zn and In–Ga–Zn oxides read 0.45 to 0.75, and no oxide of Hf or Zr could be checked. Other temperatures are nearly unchecked, and the cold values can be much lower still, as Si₃N₄'s was at 100 K.", "at_300_k_w_per_m_k": 0.744, "along_x_y_and_z_at_300_k_w_per_m_k": [0.696, 0.809, 0.728], "by_temperature_w_per_m_k": {"100 K": 0.375, "150 K": 0.514, "200 K": 0.617, "250 K": 0.692, "300 K": 0.744, "400 K": 0.81, "500 K": 0.847, "600 K": 0.869}}, "dielectric_response": {"method": "Perturbation theory in r²SCAN+rVV10 by our DFT code, on a shifted 2×2×2 mesh, with the ions' part from the harmonic modes at Γ. One soft mode can dominate that part in a cell.", "known_error": "These weren't themselves checked against measurements. In 356 oxide cells both constants were a median 2% above those of a method in VASP, whose static constant erred by about 25% against measured oxides. That one was 1.6 to 1.8 times too high for five of nine films with much La or Zr, and only 0.4 to 0.6 of the four highest measured constants, those of Nb₂O₅, SrTa₂O₆, LaLuO₃ and a bismuth borate.", "electronic_dielectric_constant": 4.39, "static_dielectric_constant": 21.5, "mean_born_charges_e": {"La": 4.24, "O": -2.5, "Ti": 4.41}}, "notes_on_the_results": {"remarks": ["1 of the 6 melts showed Bragg peaks at first, and ended amorphous only when cooled again, faster."]}, "run_times": ["r²SCAN+rVV10 relaxation, perturbation theory with a field and Allen–Feldman sums in our DFT code (101 atoms): 669 s on 16 vCPUs (AMD EPYC)."]}